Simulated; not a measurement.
{"material": "amorphous HfO₂ on monolayer MoSe₂", "family": "amorphous insulators on monolayer channels", "design": {"channel": "MoSe2", "host": "Hf", "guest": null, "share": 0.3, "nitrogen": 0}, "what": "one periodic stack of amorphous HfO₂ and monolayer MoSe₂, with two interfaces", "formula": "Hf39Mo12H8O82Se24", "method": "A stack is periodic, with one perfect trigonal prismatic sheet of 12 formula units between the two faces of a film of the insulator. The film was melted and quenched alone by the learned potential PET-MAD, with every mass set to 25 u, and four hydrogens on each face, which extra anions balance (two H₂O in an oxide). Restraints kept it within 21 Å, the anions apart, and each hydrogen on an anion near its face. That potential, with D3's dispersion, laid the sheet on the film and set the stack's height. Then r²SCAN+rVV10 relaxed its atoms for up to about eight steps at Γ, and r²SCAN at one other k-point lined up the sheet and the film's middle by the potentials at their atoms. The insulator's edges are medians over 6 cells of the glass alone, which PET-MAD quenched and r²SCAN relaxed. They are from PBE0 with 1/ε∞ of exact exchange, in one snapshot of PET-MAD's zero-point and 300 K vibrations. The sheet is cut from the 2H crystal, as r²SCAN+rVV10 relaxes that. Its edges are the free sheet's in HSE06, each moved as spin–orbit coupling moves r²SCAN's. The code is our DFT code, but for the crystal, the spin–orbit shifts and the glass's ε∞, which are VASP's.", "check_against_measurements": {"summary": "This method failed its check, against 20 barriers for holes by photoemission on MoS₂ and WS₂ of one or more layers. A change of insulator was 1.31 eV off (root mean square), where 0.5 was allowed and predicting no change gives 1.28. The values were 1.0 eV off, and the worst, one each of TiO₂ and ZnO, 2.5 eV. Three changes of channel on silica were 0.95 eV off, against 0.57. Six conduction edges by internal photoemission were from 0.4 eV too low to 1.4 eV too high. These figures are from before hydrogen was tethered to the anions in the melt. The channel's gap, which the barrier for electrons subtracts, is unchecked, as are the density, the permittivity and the bonds.", "properties": {}}, "caveats": ["The barriers rest on the dipoles of the film's faces, which the potential and the assumed amount of hydrogen set, and the standard errors leave that out. The potential feels no long-range field, and nothing keeps a film unpolarised. So a stack's barriers are for the film's middle, between faces whose own can differ by 2 eV. An insulator that is grown on a sheet may meet it quite differently, and its screening of the sheet's gap isn't included.", "A stack has a gap if r²SCAN gives it over 0.3 eV at its one k-point. The others are averaged in, and the mean is unsound if they are the majority.", "By our own rule, a cell is partly crystallised if its cations' strongest Bragg peak is over half a perfect crystal's. Glassy ones have 0.15 to 0.4 of it, and some lie between.", "The hybrid's gaps of these glasses can miss those of real films by about 2 eV either way. Silica's is 9.9 eV against a measured 8.9 (Afanas'ev and Stesmans, 2000).", "The quick quench leaves defects in some films, such as molecules of water, or silicon with under four anions."], "this_stack": {"electron_barrier_ev": 1.798, "hole_barrier_ev": 2.636, "r2scan_gap_at_one_k_point_ev": 1.977}, "mean_of_all_stacks": {"electron_barrier_ev": 1.911, "hole_barrier_ev": 2.522, "percent_with_a_gap": 100.0}, "partly_crystallised": false, "strongest_bragg_peak_of_the_cations": 0.359, "closest_pair_across_without_hydrogen": {"atoms": "Se–O", "angstrom": 2.89}, "hydrogens_on_no_anion": 0, "quench_ps": 14.4, "structure_from_learned_potential": {"lattice_angstrom": [[11.46, 0.0, 0.0], [-5.73, 9.924, 0.0], [0.0, 0.0, 22.919]], "sites_fractional": [["Mo", 0.1721, 0.6732, 0.0632], ["Se", 0.8391, 0.3369, 0.99], ["Se", 0.8391, 0.3386, 0.1348], ["Mo", 0.3411, 0.0048, 0.0634], ["Se", 0.0061, 0.6713, 0.99], ["Se", 0.0037, 0.6713, 0.1347], ["Mo", 0.173, 0.1726, 0.0625], ["Se", 0.8396, 0.8387, 0.9898], ["Se", 0.8395, 0.839, 0.1332], ["Mo", 0.3407, 0.5066, 0.0635], ["Se", 0.0065, 0.1718, 0.9902], ["Se", 0.0058, 0.1714, 0.1349], ["Mo", 0.507, 0.8383, 0.0632], ["Se", 0.1738, 0.5074, 0.9923], ["Se", 0.1705, 0.5042, 0.1341], ["Mo", 0.5045, 0.3372, 0.0617], ["Se", 0.1761, 0.0057, 0.9913], ["Se", 0.1721, 0.005, 0.1349], ["Mo", 0.6727, 0.6716, 0.0616], ["Se", 0.3383, 0.341, 0.9908], ["Se", 0.3393, 0.3388, 0.135], ["Mo", 0.8396, 0.0057, 0.0621], ["Se", 0.5054, 0.6718, 0.9902], ["Se", 0.509, 0.6724, 0.135], ["Mo", 0.6733, 0.1709, 0.0629], ["Se", 0.3402, 0.8383, 0.991], ["Se", 0.3398, 0.8378, 0.1357], ["Mo", 0.839, 0.5041, 0.0618], ["Se", 0.5071, 0.1703, 0.9908], ["Se", 0.5066, 0.1726, 0.135], ["Mo", 0.0059, 0.8379, 0.0621], ["Se", 0.6714, 0.5035, 0.9892], ["Se", 0.6714, 0.5033, 0.1328], ["Mo", 0.0043, 0.3369, 0.0625], ["Se", 0.6723, 0.0045, 0.9902], ["Se", 0.6738, 0.0048, 0.1352], ["O", 0.065, 0.158, 0.654], ["O", 0.6825, 0.4157, 0.8214], ["O", 0.565, 0.9674, 0.5168], ["O", 0.0633, 0.0838, 0.548], ["O", 0.3536, 0.3549, 0.285], ["O", 0.195, 0.5906, 0.3399], ["O", 0.2826, 0.3033, 0.5078], ["Hf", 0.6521, 0.9998, 0.5963], ["Hf", 0.1516, 0.7118, 0.7626], ["O", 0.1925, 0.8372, 0.828], ["O", 0.5458, 0.6039, 0.514], ["O", 0.4117, 0.3367, 0.7473], ["O", 0.8195, 0.67, 0.5211], ["O", 0.9757, 0.2601, 0.5372], ["Hf", 0.2442, 0.8996, 0.625], ["O", 0.0807, 0.3917, 0.6298], ["Hf", 0.0502, 0.3553, 0.7932], ["Hf", 0.9424, 0.9685, 0.7921], ["O", 0.3779, 0.4463, 0.3879], ["O", 0.1004, 0.3493, 0.8723], ["O", 0.2908, 0.5099, 0.5561], ["Hf", 0.4853, 0.338, 0.829], ["O", 0.7636, 0.0389, 0.3339], ["O", 0.0183, 0.5086, 0.5476], ["Hf", 0.3995, 0.0393, 0.3726], ["O", 0.2989, 0.1479, 0.3971], ["O", 0.4101, 0.6916, 0.4508], ["O", 0.0046, 0.0982, 0.4155], ["O", 0.2026, 0.8883, 0.3552], ["Hf", 0.3003, 0.1334, 0.4978], ["Hf", 0.1836, 0.5874, 0.6026], ["Hf", 0.538, 0.3778, 0.6745], ["O", 0.9044, 0.446, 0.6794], ["Hf", 0.7661, 0.4326, 0.3884], ["Hf", 0.3361, 0.4939, 0.4667], ["Hf", 0.2525, 0.4496, 0.318], ["O", 0.8417, 0.7602, 0.6412], ["O", 0.6702, 0.5114, 0.4392], ["O", 0.438, 0.16, 0.2988], ["Hf", 0.899, 0.068, 0.4948], ["O", 0.3116, 0.8834, 0.716], ["Hf", 0.9169, 0.6292, 0.6475], ["Hf", 0.8119, 0.7061, 0.3214], ["O", 0.1515, 0.0662, 0.7748], ["O", 0.0241, 0.518, 0.795], ["O", 0.5861, 0.991, 0.7465], ["Hf", 0.3931, 0.5317, 0.7611], ["Hf", 0.9661, 0.965, 0.6227], ["O", 0.4013, 0.0308, 0.4629], ["O", 0.8389, 0.2735, 0.7747], ["O", 0.7647, 0.3639, 0.4791], ["O", 0.5595, 0.7412, 0.7528], ["O", 0.8978, 0.3584, 0.3783], ["O", 0.9143, 0.6052, 0.3342], ["O", 0.3891, 0.1619, 0.6712], ["O", 0.6484, 0.4603, 0.3286], ["Hf", 0.6134, 0.1625, 0.4817], ["O", 0.0753, 0.2885, 0.3133], ["O", 0.4578, 0.4966, 0.8337], ["O", 0.319, 0.3403, 0.6365], ["O", 0.7261, 0.5401, 0.7031], ["O", 0.9583, 0.6654, 0.7394], ["O", 0.3013, 0.0391, 0.5675], ["O", 0.9615, 0.8937, 0.3176], ["Hf", 0.3788, 0.8328, 0.4816], ["O", 0.8071, 0.7582, 0.7872], ["Hf", 0.8195, 0.4455, 0.7589], ["O", 0.1309, 0.9769, 0.6647], ["Hf", 0.4532, 0.3357, 0.3457], ["O", 0.5177, 0.552, 0.6886], ["Hf", 0.7143, 0.7105, 0.4594], ["O", 0.5277, 0.7944, 0.2956], ["Hf", 0.92, 0.1947, 0.3655], ["O", 0.9199, 0.788, 0.4221], ["O", 0.6715, 0.7184, 0.3721], ["O", 0.7907, 0.146, 0.6571], ["O", 0.7947, 0.4644, 0.5924], ["Hf", 0.7066, 0.7237, 0.7064], ["O", 0.8118, 0.9733, 0.5725], ["O", 0.8229, 0.1732, 0.4515], ["Hf", 0.6209, 0.8715, 0.367], ["O", 0.7421, 0.899, 0.4549], ["O", 0.486, 0.9269, 0.3937], ["O", 0.4205, 0.1205, 0.7957], ["Hf", 0.8793, 0.3341, 0.6081], ["O", 0.1873, 0.7537, 0.4525], ["Hf", 0.0775, 0.9736, 0.3872], ["O", 0.5934, 0.7892, 0.6358], ["Hf", 0.2421, 0.0285, 0.8407], ["O", 0.9752, 0.1534, 0.777], ["O", 0.0503, 0.7869, 0.5819], ["O", 0.3248, 0.5614, 0.2458], ["O", 0.5891, 0.2265, 0.3943], ["Hf", 0.1028, 0.6758, 0.3714], ["Hf", 0.9659, 0.3945, 0.4713], ["Hf", 0.0188, 0.7502, 0.4935], ["O", 0.1446, 0.4295, 0.4441], ["O", 0.5648, 0.467, 0.5963], ["Hf", 0.4863, 0.09, 0.7209], ["O", 0.2069, 0.3765, 0.7475], ["O", 0.0308, 0.9576, 0.8685], ["O", 0.3479, 0.2023, 0.8833], ["O", 0.5155, 0.2623, 0.5113], ["Hf", 0.1559, 0.2874, 0.5816], ["O", 0.8462, 0.9421, 0.7076], ["O", 0.1267, 0.686, 0.6608], ["O", 0.7401, 0.6819, 0.2431], ["O", 0.3053, 0.6614, 0.7637], ["Hf", 0.6711, 0.458, 0.5263], ["Hf", 0.4727, 0.5841, 0.6017], ["Hf", 0.4509, 0.8019, 0.7039], ["O", 0.7074, 0.19, 0.5637], ["O", 0.2914, 0.7773, 0.5633], ["O", 0.7683, 0.9674, 0.8189], ["Hf", 0.7879, 0.0939, 0.741], ["O", 0.3466, 0.6294, 0.6544], ["O", 0.9601, 0.5707, 0.4391], ["O", 0.4842, 0.9639, 0.6421], ["Hf", 0.2292, 0.1858, 0.6993], ["O", 0.6356, 0.2837, 0.7116], ["O", 0.1291, 0.9522, 0.4717], ["H", 0.486, 0.7141, 0.2717], ["H", 0.3811, 0.138, 0.2649], ["H", 0.2954, 0.6265, 0.2432], ["H", 0.668, 0.5951, 0.2314], ["H", 0.6846, 0.8822, 0.82], ["H", 0.125, 0.4136, 0.9036], ["H", 0.9848, 0.9132, 0.9041], ["H", 0.8466, 0.7007, 0.7912]]}, "structure_after_r2scan": {"lattice_angstrom": [[11.46, 0.0, 0.0], [-5.73, 9.924, 0.0], [0.0, 0.0, 22.919]], "sites_fractional": [["Mo", 0.1837, 0.6828, 0.0588], ["Se", 0.8506, 0.3465, 0.9855], ["Se", 0.8521, 0.3481, 0.1313], ["Mo", 0.3537, 0.0144, 0.0595], ["Se", 0.0175, 0.681, 0.9855], ["Se", 0.0163, 0.6805, 0.1315], ["Mo", 0.1854, 0.1825, 0.0586], ["Se", 0.8497, 0.8466, 0.9866], ["Se", 0.8515, 0.848, 0.1311], ["Mo", 0.352, 0.5155, 0.06], ["Se", 0.0183, 0.1802, 0.9856], ["Se", 0.0183, 0.1812, 0.1313], ["Mo", 0.5185, 0.8472, 0.0596], ["Se", 0.1855, 0.5165, 0.9878], ["Se", 0.1814, 0.5136, 0.1303], ["Mo", 0.5161, 0.3465, 0.0585], ["Se", 0.1876, 0.0139, 0.9877], ["Se", 0.185, 0.0147, 0.1311], ["Mo", 0.684, 0.6804, 0.0589], ["Se", 0.3509, 0.351, 0.9869], ["Se", 0.351, 0.348, 0.1322], ["Mo", 0.8522, 0.0148, 0.0586], ["Se", 0.5174, 0.6809, 0.9866], ["Se", 0.5189, 0.681, 0.1324], ["Mo", 0.6854, 0.1812, 0.0593], ["Se", 0.3529, 0.8482, 0.9866], ["Se", 0.3513, 0.847, 0.1321], ["Mo", 0.8515, 0.5137, 0.0581], ["Se", 0.5198, 0.1808, 0.9868], ["Se", 0.5188, 0.1818, 0.1319], ["Mo", 0.0174, 0.8466, 0.0587], ["Se", 0.6832, 0.5132, 0.9858], ["Se", 0.684, 0.5122, 0.1302], ["Mo", 0.0165, 0.346, 0.0582], ["Se", 0.6843, 0.014, 0.9866], ["Se", 0.686, 0.0146, 0.1318], ["O", 0.0692, 0.1593, 0.6508], ["O", 0.6821, 0.4066, 0.8235], ["O", 0.559, 0.9617, 0.5208], ["O", 0.0538, 0.0798, 0.5454], ["O", 0.337, 0.3433, 0.2856], ["O", 0.1793, 0.5805, 0.3401], ["O", 0.2792, 0.302, 0.5085], ["Hf", 0.6497, 0.0034, 0.601], ["Hf", 0.1542, 0.7124, 0.7645], ["O", 0.1997, 0.8385, 0.8298], ["O", 0.5354, 0.5821, 0.5171], ["O", 0.4219, 0.3485, 0.7483], ["O", 0.8157, 0.6583, 0.5243], ["O", 0.9663, 0.2602, 0.5379], ["Hf", 0.2442, 0.9038, 0.6273], ["O", 0.078, 0.3964, 0.63], ["Hf", 0.0588, 0.36, 0.7881], ["Hf", 0.9502, 0.973, 0.7913], ["O", 0.3677, 0.4396, 0.3875], ["O", 0.1371, 0.3727, 0.8631], ["O", 0.2744, 0.5023, 0.553], ["Hf", 0.487, 0.334, 0.8313], ["O", 0.7439, 0.0171, 0.3394], ["O", 0.0212, 0.5209, 0.5459], ["Hf", 0.3926, 0.0352, 0.3747], ["O", 0.2956, 0.1459, 0.3992], ["O", 0.4192, 0.6933, 0.4506], ["O", 0.9909, 0.0871, 0.4173], ["O", 0.1942, 0.8845, 0.357], ["Hf", 0.2974, 0.1312, 0.4988], ["Hf", 0.1851, 0.5925, 0.6026], ["Hf", 0.5544, 0.3835, 0.6798], ["O", 0.908, 0.451, 0.6822], ["Hf", 0.7568, 0.4239, 0.3889], ["Hf", 0.332, 0.4905, 0.466], ["Hf", 0.2352, 0.4365, 0.3198], ["O", 0.8325, 0.7575, 0.6419], ["O", 0.6654, 0.5037, 0.4409], ["O", 0.4286, 0.1522, 0.2999], ["Hf", 0.8844, 0.0581, 0.4963], ["O", 0.3113, 0.8827, 0.7193], ["Hf", 0.9135, 0.6303, 0.6496], ["Hf", 0.7926, 0.6899, 0.3197], ["O", 0.1599, 0.0778, 0.7769], ["O", 0.0249, 0.5185, 0.7962], ["O", 0.5854, 0.9955, 0.7496], ["Hf", 0.4005, 0.5292, 0.7641], ["Hf", 0.9704, 0.9603, 0.6218], ["O", 0.3952, 0.0241, 0.4657], ["O", 0.8454, 0.2752, 0.7748], ["O", 0.7608, 0.3585, 0.4809], ["O", 0.5524, 0.7335, 0.7607], ["O", 0.8866, 0.3469, 0.3804], ["O", 0.9018, 0.5963, 0.3347], ["O", 0.391, 0.1725, 0.6747], ["O", 0.6372, 0.4544, 0.3298], ["Hf", 0.6102, 0.1551, 0.4832], ["O", 0.0587, 0.2743, 0.3162], ["O", 0.4591, 0.4923, 0.8374], ["O", 0.3114, 0.351, 0.6333], ["O", 0.7337, 0.5414, 0.7066], ["O", 0.9647, 0.6742, 0.7413], ["O", 0.2935, 0.0473, 0.572], ["O", 0.9467, 0.8763, 0.3225], ["Hf", 0.3749, 0.8302, 0.4815], ["O", 0.8277, 0.7674, 0.7794], ["Hf", 0.824, 0.4452, 0.7624], ["O", 0.1307, 0.9785, 0.6695], ["Hf", 0.4402, 0.3276, 0.3452], ["O", 0.5241, 0.5602, 0.6862], ["Hf", 0.7117, 0.7001, 0.4627], ["O", 0.5038, 0.7648, 0.3046], ["Hf", 0.9014, 0.1778, 0.3673], ["O", 0.9161, 0.7829, 0.4292], ["O", 0.6659, 0.7066, 0.3763], ["O", 0.7927, 0.1532, 0.6589], ["O", 0.7938, 0.463, 0.5958], ["Hf", 0.7068, 0.743, 0.7069], ["O", 0.8069, 0.9724, 0.5754], ["O", 0.8095, 0.163, 0.4534], ["Hf", 0.6009, 0.8492, 0.3736], ["O", 0.7308, 0.8855, 0.4591], ["O", 0.4749, 0.9202, 0.3966], ["O", 0.4195, 0.1245, 0.7961], ["Hf", 0.8755, 0.3353, 0.6109], ["O", 0.1829, 0.7435, 0.4514], ["Hf", 0.0654, 0.9618, 0.3903], ["O", 0.6218, 0.8443, 0.6583], ["Hf", 0.2434, 0.0285, 0.8433], ["O", 0.9783, 0.1578, 0.7777], ["O", 0.0434, 0.7995, 0.5851], ["O", 0.3072, 0.5483, 0.2471], ["O", 0.5839, 0.218, 0.3955], ["Hf", 0.0927, 0.6714, 0.3707], ["Hf", 0.9625, 0.395, 0.4711], ["Hf", 0.0189, 0.7428, 0.497], ["O", 0.1404, 0.4256, 0.4436], ["O", 0.5559, 0.44, 0.5984], ["Hf", 0.4843, 0.0911, 0.7217], ["O", 0.2127, 0.3698, 0.7419], ["O", 0.0341, 0.9551, 0.868], ["O", 0.3525, 0.1999, 0.8863], ["O", 0.5102, 0.2561, 0.5098], ["Hf", 0.1408, 0.2823, 0.5785], ["O", 0.8623, 0.9557, 0.7068], ["O", 0.1255, 0.6888, 0.6607], ["O", 0.7207, 0.6797, 0.2425], ["O", 0.2967, 0.6474, 0.759], ["Hf", 0.6675, 0.448, 0.528], ["Hf", 0.4431, 0.536, 0.6014], ["Hf", 0.453, 0.8053, 0.7077], ["O", 0.7017, 0.1917, 0.5661], ["O", 0.278, 0.7823, 0.5618], ["O", 0.7715, 0.9646, 0.8173], ["Hf", 0.7882, 0.0931, 0.7416], ["O", 0.3689, 0.6524, 0.6439], ["O", 0.953, 0.5644, 0.4383], ["O", 0.4753, 0.9703, 0.6432], ["Hf", 0.2298, 0.1957, 0.701], ["O", 0.6422, 0.2805, 0.7134], ["O", 0.129, 0.9448, 0.4738], ["H", 0.4541, 0.692, 0.2769], ["H", 0.3736, 0.1282, 0.2652], ["H", 0.2694, 0.6064, 0.2423], ["H", 0.6346, 0.6065, 0.2302], ["H", 0.6875, 0.8801, 0.8211], ["H", 0.1512, 0.4277, 0.8972], ["H", 0.9851, 0.895, 0.8999], ["H", 0.8851, 0.7224, 0.768]]}, "definitions": "The barrier for holes is the channel's valence edge less the insulator's, and that for electrons is the insulator's conduction edge less the channel's. By our own rule, the glass's valence edge passes over one filled level for every 20 anions, which in oxides usually puts it 0.2 to 0.7 eV under the highest, and with nitrogen can put it further. Its conduction edge passes over up to as many empty levels that are spread over fewer than ten atoms.", "run_times": ["r²SCAN and HSE06 on the channel in our DFT code, 2 runs (3 to 12 atoms): 10 to 58 s each on 16 vCPUs (AMD EPYC).", "melt, quench and vibrations of the glass with PET-MAD, 6 runs (99 atoms): 858 to 1,550 s each on 4 vCPUs (AMD EPYC, Intel Xeon).", "r²SCAN relaxation of the glass in our DFT code, 6 runs (99 atoms): 121 to 575 s each on 16 vCPUs (AMD EPYC, Intel Xeon).", "levels of the glass in our DFT code, once with HSE06 and twice with dielectric-dependent PBE0, 6 runs (99 atoms): 457 to 883 s each on 16 vCPUs (AMD EPYC, Intel Xeon).", "melt and quench of the film with PET-MAD, 16 runs (129 atoms): 1,407 to 2,046 s each on 4 vCPUs (AMD EPYC, Intel Xeon).", "relaxation of the sheet on the film with PET-MAD and D3, 16 runs (165 atoms): 597 to 823 s each on 4 vCPUs (AMD EPYC).", "r²SCAN+rVV10 relaxation of the stack in our DFT code, 16 runs (165 atoms): 107 to 408 s each on 16 vCPUs (AMD EPYC, Intel Xeon)."]}